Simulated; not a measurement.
{"material": "amorphous Ga₂₆Sb₂₀Te₅₄", "nominal_atomic_percent": {"Ga": 26.0, "Sb": 20.0, "Te": 54.0}, "how_its_cells_were_made": "A learned potential (a NEP) cooled 6 melts of about 100 atoms (starting temperature 1200 K) at 0.7 K/ps, under 0.3 GPa, and another, PET-MAD, annealed them. VASP, in r²SCAN+rVV10 without spin, then relaxed each glass's atoms and volume at 0 K. The melts were cooled under a load, which was chosen to bring six trial glasses near their measured densities. So fast a quench leaves more disorder than a real glass has, and the composition may really crystallise or unmix.", "cell": "Number 6 of 6. One cell's values scatter about the glass's.", "atoms_in_the_cell": {"Ga": 26, "Sb": 20, "Te": 54}, "structure": {"method": "A learned potential's quench, last relaxed in r²SCAN+rVV10 by our DFT code.", "cubic_cell_side_angstrom": 14.914, "positions_angstrom": {"Ga": [[10.79, 12.06, 10.32], [11.3, 4.29, 12.93], [0.22, 13.58, 8.93], [5.4, 8.66, 3.11], [10.23, 12.75, 13.58], [9.76, 14.69, 4.15], [0.74, 8.14, 10.6], [10.68, 1.1, 0.58], [5.08, 5.28, 5.33], [14.54, 5.59, 14.77], [6.94, 0.95, 1.26], [7.25, 4.6, 8.44], [3.01, 6.33, 8.6], [11.81, 14.13, 6.91], [5.2, 2.39, 11.85], [12.53, 6.55, 3.21], [6.37, 3.29, 4.82], [10.22, 6.44, 10.07], [6.99, 5.09, 12.62], [1.96, 9.58, 14.19], [2.72, 5.49, 13.06], [6.14, 8.53, 14.43], [8.8, 11.66, 6.67], [5.41, 13.5, 3.93], [8.65, 8.18, 4.42], [5.23, 12.66, 7.87]], "Sb": [[9.49, 7.62, 12.44], [8.6, 9.53, 0.04], [13.52, 13.03, 11.94], [0.46, 4.73, 5.49], [11.86, 10.78, 3.49], [1.89, 11.49, 9.44], [1.57, 0.66, 12.82], [5.82, 14.86, 12.7], [0.37, 14.78, 6.43], [4.57, 1.23, 4.73], [10.84, 4.92, 6.14], [7.35, 14.3, 10.36], [12.5, 2.85, 4.75], [0.67, 9.24, 8.15], [3.02, 0.36, 9.15], [3.57, 2.6, 2.4], [13.88, 6.18, 10.72], [3.66, 12.45, 2.07], [0.64, 8.99, 2.9], [6.14, 11.7, 10.21]], "Te": [[11.3, 13.5, 0.9], [6.25, 7.74, 5.48], [2.76, 5.66, 4.1], [14.64, 13.97, 14.31], [10.18, 2.2, 3.12], [0.54, 10.28, 12.09], [3.01, 2.74, 10.59], [4.4, 10.42, 13.99], [1.86, 7.05, 0.17], [4.7, 4.47, 7.84], [12.24, 13.79, 4.35], [3.48, 13.57, 11.62], [0.99, 1.33, 2.38], [12.6, 8.59, 1.66], [3.31, 10.14, 3.86], [2.82, 12.57, 6.85], [2.36, 1.93, 6.53], [5.54, 6.78, 1.37], [12.95, 1.58, 7.39], [14.68, 0.76, 10.6], [7.78, 11.93, 13.74], [9.13, 5.34, 14.17], [3.23, 7.19, 11.1], [0.64, 11.02, 0.99], [12.21, 8.0, 9.4], [0.81, 4.89, 8.31], [9.87, 5.93, 3.65], [0.66, 3.89, 13.06], [5.75, 0.44, 8.23], [12.46, 2.24, 14.0], [6.67, 7.6, 11.89], [8.39, 3.03, 6.58], [12.63, 6.69, 13.32], [4.88, 4.12, 13.9], [8.45, 1.39, 14.1], [7.79, 13.79, 2.67], [9.19, 14.29, 6.79], [12.69, 12.13, 8.38], [1.58, 13.81, 3.52], [4.41, 0.41, 0.67], [10.88, 14.41, 11.56], [6.34, 11.6, 5.75], [8.35, 6.91, 8.33], [8.73, 10.74, 9.22], [11.63, 10.74, 12.49], [6.98, 3.31, 2.31], [7.49, 3.28, 10.76], [13.41, 6.85, 5.67], [10.4, 9.63, 5.87], [3.23, 8.52, 7.28], [14.31, 10.71, 4.81], [11.03, 3.98, 10.35], [7.73, 10.05, 2.74], [13.77, 4.53, 2.14]]}}, "density": {"method": "The volume that VASP's r²SCAN+rVV10 gave after the learned potential's quench.", "known_error": "It was about 4% under the measured density in 32 chalcogenide glasses and films.", "g_per_cm3": 5.58}, "thermal_conductivity": {"method": "Calculated by the harmonic theory of Allen and Feldman, in r²SCAN+rVV10 without spin, by our plane-wave PAW DFT code. That relaxed the cell's atoms again at its volume, to 0.003 eV/Å, and found its force constants by perturbation theory, at 420 eV and Γ. They were interpolated to 4×4×4 wavevectors, with the long-ranged forces of the Born charges. A mode's diffusivity sums its couplings to the others by the heat flux, and we gave that sum's delta function a Gaussian's standard deviation of 0.31 meV, which is four spacings of the lower half of the modes. The modes have Bose–Einstein statistics, and the structure is frozen at every temperature. Anharmonicity, the long free paths of sound waves, any electrons' heat and a film's interfaces are left out.", "known_error": "It usually reads low, and it failed its check on changes. For about 35 chalcogenide glasses and films at room temperature, it gave a median of about 0.75 of the measured value, and 0.6 to 1.15 for eight in ten. Most bulk selenides read about 0.7, as did Ge₂Sb₂Te₅, the best-measured film, while one laboratory's films and two Te-rich glasses mostly read high. It followed the changes among bulk Ge–Ga–Se glasses, but among like tellurides it did worse than assuming none. Other temperatures are unchecked, and many such glasses soften or crystallise below 600 K.", "at_300_k_w_per_m_k": 0.153, "along_x_y_and_z_at_300_k_w_per_m_k": [0.172, 0.135, 0.152], "by_temperature_w_per_m_k": {"100 K": 0.142, "150 K": 0.149, "200 K": 0.151, "250 K": 0.152, "300 K": 0.153, "400 K": 0.153, "500 K": 0.154, "600 K": 0.154}}, "dielectric_response": {"method": "Perturbation theory in r²SCAN+rVV10 by our DFT code, on one shifted k-point, with the ions' part from the harmonic modes at Γ. One soft mode can dominate that part in a cell.", "known_error": "These weren't checked against measurements, and defect levels in a quenched cell's gap can inflate them. In 99 chalcogenide cells the electronic constant was a median 6% above that of a method in VASP, and the static one 9%. In this cell, the program warned that the k-points may be too few for this response.", "electronic_dielectric_constant": 14.8, "static_dielectric_constant": 30.7, "mean_born_charges_e": {"Ga": 2.43, "Sb": 2.0, "Te": -1.91}}, "run_times": ["r²SCAN+rVV10 relaxation, perturbation theory with a field and Allen–Feldman sums in our DFT code (100 atoms): 3,931 s on 16 vCPUs (AMD EPYC)."]}